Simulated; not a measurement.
{"formula": "Ca3Ir2Si3", "space_group": "Cmcm", "property": "optical response and colour of a metal", "method": {"name": "r²SCAN", "program": "dft", "known_error": "In our tests on 21 metals, its reflectance near 633 nm missed the measured one by 4 percentage points in the median, but by 19 to 28 in copper, TiN and AuAl₂, and in an earlier test by 38 in VN."}, "notes": ["The spectrum is that of independent particles, without local fields or spin–orbit coupling. The free electrons' damping isn't calculated, but taken as 0.1 eV. The transitions between bands are smeared by 0.1 eV, and their lifetimes, which would smooth peaks and dips, are left out.", "A reflectance is a flat surface's at normal incidence, and the colour is that of its mirror reflection in daylight. They and ε are means over polarisations. The film is free-standing and has that mean ε, and the sunlight is AM1.5G. The sphere is far smaller than the wavelength, and a value for a range is a mean over photon energy.", "The lowest plasmon is taken as the first energy at which ε₁ rises through zero with an ε₂ under 2, or under 5 if that zero is sharp. The strongest peak of energy loss can lie far higher. Over 8 eV ε₁ often grazes zero, so the plasmon can be many eV wide, and another zero could have counted. Its energy hasn't been tested against measurement."], "structure": {"cell": {"a": 4.21, "b": 10.872, "c": 14.387}, "sites": [["Ca", "4c", 0, 0.1333, 0.25], ["Ca", "8f", 0, 0.4329, 0.1092], ["Ir", "8f", 0, 0.2844, 0.6056], ["Si", "4c", 0, 0.8305, 0.25], ["Si", "8f", 0, 0.1638, 0.038]], "relaxed_in": "r²SCAN", "starting_structure": "a calculated one from the Alexandria database"}, "values": {"unscreened_plasma_energy_of_free_electrons_eV": 3.29, "least_unscreened_plasma_energy_over_polarisations_eV": 1.79, "polarisation_of_plasmon_and_onset": "along a", "lowest_plasmon_eV": 14.94, "interband_onset_eV": null, "reflectance_percent": {"450 nm": 43, "550 nm": 45, "633 nm": 43, "650 nm": 44}, "permittivity_at_633_nm": {"ε1": 0.27, "ε2": 11}, "interband_ε2": {"0.5 eV": 84, "0.75 eV": 45, "1 eV": 25, "1.25 eV": 15, "1.5 eV": 10, "2 eV": 11, "3 eV": 8.2, "5 eV": 5.5}, "colour_CIELAB": {"L*": 73, "a*": -2, "b*": 2, "C*": 3}, "sunlight_absorbed_by_an_opaque_piece_percent": 45, "daylight_through_a_10_nm_film_percent": 38, "width_of_hyperbolic_range_eV": 0.0, "absorption_of_a_small_sphere_in_water_um2_per_um3": {"400 to 700 nm": 23, "700 to 1350 nm": 8.4}, "mean_interband_ε2_from_800_to_2500_nm": 31}, "ground_state": {"method": "r²SCAN", "program": "dft", "energy_above_hull_meV_per_atom": 71, "magnetic_order": "none"}, "notes_on_the_results": {"notes": ["The free electrons' plasma energy is 3.29 eV (4.6 along a, 1.8 along b and 2.9 along c). The plasmon is given for light polarised along a, where the crystal conducts best. That polarisation's ε₁ first rises through zero at 3.84 eV, but with an ε₂ of 4.8 that is too damped to count as a plasmon. With such a loss a zero counts only if its width is under a fifth of its energy, and this one's width is 3.08 eV. The lowest zero that is sharp, or has little loss, is the plasmon at 14.94 eV.", "Up to 8 eV, the mean ε₂ of the transitions between bands has a local peak of 6.9 at 5.5 eV. For light polarised along a, the ε₂ of the transitions between bands is already over 1 at 0.3 eV, the lowest energy that is looked at, so no onset is given. A clear window, in which it stays under 1 just above the plasmon, is looked for only where the plasmon lies under 5 eV.", "At 633 nm, by axis, ε is −3.2 + 11i along a, 3.7 + 7.8i along b and 0.24 + 13i along c. Depending on the polarisation, it reflects 50% along a, 32% along b and 47% along c, a contrast of 19 points by the unrounded values.", "The absorption of a small sphere of it in water has no strong, clear peak between 0.5 and 5 eV, but rises to 54 μm² per μm³ by 5 eV. The sphere's plasmon needs ε₁ near −3.5 and a small ε₂.", "From 1.08 eV to 4.85 eV, ε₁ is negative for one polarisation and positive for another, and that is the widest of several such stretches. But to count as hyperbolic it has to be larger in size than ε₂ in both, and no such range is 0.05 eV wide. Within that stretch it comes nearest at 2.48 eV, where ε is −4.3 + 9.0i along a, 4.5 + 8.1i along b and −1.3 + 13i along c."]}, "run_times": {"this_property": ["r²SCAN single point with independent-particle optics (16 atoms, 192 k-points, 223 bands, k·p interpolation between the k-points): 2.5 min on 16 vCPUs (Intel Xeon)."]}}